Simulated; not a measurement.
{"property": "adsorption energy", "adsorbate": "Br2", "adsorbate_name": "bromine", "adsorbate_formula": "Br2", "surface": "TiN(111), with a full layer of NH in the places of the next N", "series": ["Adsorption of the halogens on TiN(111), with a full layer of NH in the places of the next N, changing the halogen"], "definition": "The energy of the slab with one adsorbate, less those of the relaxed clean slab and the free adsorbate, so that a negative one means binding. It has no zero-point, thermal or spin–orbit term.", "method": "Plane-wave PAW DFT, with a dipole correction and Gaussian smearing of 0.2 eV, extrapolated to none. r²SCAN+rVV10 relaxed the slabs at a cutoff of 570 eV with a shifted 2×2 mesh, and their energies are single points with a shifted 3×3 mesh. rev-vdW-DF2, vdW-DF2 and RPBE each relaxed the lowest structure and its references again, with no search of its own (so a looser form may be lower in it) and with the slab scaled to its own lattice, at 510 eV (570 for vdW-DF2). The free adsorbate is in a box, at Γ with 0.01 eV of smearing. The DFT code's cutoffs are the middle of a smooth edge, and its single points have its search for lower electronic states. The slab's runs have no spin.", "slab": "The slab was cut from the bulk crystal, with 7 atomic layers, of which 4 are Ti. The lowest 3 are held at the bulk's places. A held layer of O covers its back. Its cell has 48 Ti, 48 N, 12 H and 12 O, and one adsorbate on one side, which is 1.08 per nm².", "search": "The learned potential PET-MAD with D3 and another learned potential proposed poses from 208 starts and 24 further moves. DFT took a few steps in 21 trials, and went on to relax 8. The search was for the whole molecule, and didn't look for its reactions, whose products may lie much lower. Starts were put in contact, so a barrier may lie between the gas and a structure here.", "known_errors": "This sort of face wasn't checked against measurements. On others r²SCAN+rVV10 mostly bound small adsorbates too strongly, with mean errors of 23% for atoms, radicals and CO on bare metals, 31% for other molecules there and 41% on bare conducting compounds. Against the RPA on its own structures, on Cu, Ru, Mo and TiN, r²SCAN+rVV10 bound molecules more strongly by 0.42 eV on average (44%, in 38 cases), and atoms and radicals by 0.45 eV (12%, in 17). rev-vdW-DF2 did so by 21% and 13%. In 70 random cases, two searches that were at least as thorough as this one differed by over 0.05 eV in five (by up to 1.2 eV, or about 50%), and in a sixth only one of them found a minimum with the molecule whole. So a lower structure is missed in a few per cent or more. In 25 cases, 1.3 to 2 times the area moved the energy by 0.02 eV on average (1%), and 0.19 at most. On ten metallic faces two more held layers moved CO's and O's energies by 0.06 eV on average (2%), and by 0.13 at most.", "notes": ["The full, ordered layer is an idealised ending."], "outcome": "No start stayed whole when DFT relaxed it, even one that began with no bond to the surface, so there is no value for the whole adsorbate. The rest is for the lowest product of those starts or of the same at other sites, which needn't be the lowest that there is.", "energy_of_that_product_eV": {"r²SCAN+rVV10": -2.63, "rev-vdW-DF2": -2.1, "vdW-DF2": -2.75, "RPBE": -1.88}, "agreement": "The 4 functionals agree on the sign. They span 0.87 eV, or 33% of r²SCAN+rVV10's value.", "in_r²SCAN+rVV10": {"geometry": {"about": "A bond here is a distance within 0.4 Å of the sum of two covalent radii, or 0.3 Å with H.", "binding": "It is split into Br (bonded to the surface's Ti) and Br (with no bond to the surface). Within the adsorbate 1 Br–Br bond opened. Within the slab 3 Ti–N bonds opened.", "bonds_to_the_surface": {"adsorbate Br to surface Ti (which had 6 N among its neighbours)": {"ang": [2.35], "bond_index_ICOBI": [1.05]}}, "hydrogen_bonds_ang": [{"surface N–H···Br": 2.24}, {"surface N–H···Br": 2.26}, {"surface N–H···Br": 2.36}], "height_of_its_lowest_Br_over_the_outermost_N_ang": 2.77, "largest_move_in_the_slab_but_for_H_ang": {"Ti": 1.78}, "shortest_distance_to_its_periodic_images_ang": 6.27}, "rVV10's_term_within_the_whole_eV": -0.15, "bader_charges_e": {"net_on_the_adsorbate's_atoms": -1.23, "at_its_closest_bonds_before_and_after": {"adsorbate Br": [0.0, -0.54], "surface Ti (which had 6 N among its neighbours)": [2.0, 2.06]}}, "dipole_of_the_free_adsorbate_debye": 0.0, "work_function_clean_and_covered_eV": [2.49, 5.12], "d_band_centre_of_the_clean_site_from_the_fermi_level_eV": {"Ti": 1.08}, "other_relaxed_structures": [{"binding": "It is split into 2 × Br (with no bond to the surface). Within the adsorbate 1 Br–Br bond opened.", "energy_from_the_same_zero_eV": -2.26}], "structure": {"about": "In Å, from the slab's nearest atom, with z along the outward normal.", "cell_ang": [[10.347, 0.0, 0.0], [-5.174, 8.961, 0.0], [0.0, 0.0, 27.0]], "adsorbate": ["Br -4.32 -1.30 2.09", "Br -0.24 -1.28 1.82"], "nearest_atoms_of_the_slab": ["H 0.00 0.00 0.00", "H 0.00 -2.60 0.00", "Ti -4.25 -1.29 -0.26", "H -1.84 -1.30 0.08", "H -5.49 0.77 0.02", "H -5.49 -3.36 0.02", "N 0.03 0.20 -1.02", "N 0.03 -2.79 -1.02", "H 2.46 -1.30 0.02", "N -2.42 -1.29 -0.79", "N -5.18 0.28 -0.82", "N -5.18 -2.87 -0.82", "N -3.40 0.23 -3.30", "N -6.05 -1.30 -3.30", "N -3.40 -2.82 -3.30"]}}, "as_the_other_functionals_relaxed_it": {"rev-vdW-DF2": {"lattice_longer_by_percent": 0.1, "bond_from_its_Br_to_Ti_ang": 2.36}, "vdW-DF2": {"lattice_longer_by_percent": 2.5, "bond_from_its_Br_to_Ti_ang": 2.39}, "RPBE": {"lattice_longer_by_percent": 1.2, "bond_from_its_Br_to_Ti_ang": 2.39}}, "orbital_levels_from_the_vacuum_eV": {"about": "An empty level within 1.2 eV of the vacuum is left out.", "r²SCAN+rVV10": {"free_adsorbate": {"highest_filled": -7.11, "lowest_empty": -4.46}}}, "runs_below": "They are those on the slab with its adsorbate, and any that ran out of memory. The references' had like inputs, and are left out with their warnings. The first steps were stopped after six on purpose, which the DFT code can call a failure.", "run_times": ["relaxations with a learned potential, and not DFT (122 atoms): 23 s on one shared H100.", "search for poses with the learned potential PET-MAD-S 1.6.0 and D3 (122 atoms): 936 s on 16 vCPUs (AMD EPYC).", "r²SCAN+rVV10 first steps from several poses in the DFT code, 6 runs (122 atoms): 396 to 1,336 s each on 8 vCPUs (AMD EPYC, Intel Xeon).", "r²SCAN+rVV10 relaxation, 8 runs (122 atoms): 322 to 1,433 s each on 8 vCPUs (AMD EPYC, Intel Xeon).", "r²SCAN+rVV10 single point, 2 runs (122 atoms): 491 to 821 s each on 8 vCPUs (Intel Xeon).", "rev-vdW-DF2 relaxation (122 atoms): 246 s on 8 vCPUs (Intel Xeon).", "rev-vdW-DF2 single point (122 atoms): 220 s on 8 vCPUs (Intel Xeon).", "vdW-DF2 relaxation (122 atoms): 383 s on 8 vCPUs (Intel Xeon).", "vdW-DF2 single point (122 atoms): 166 s on 8 vCPUs (AMD EPYC).", "RPBE relaxation (122 atoms): 340 s on 8 vCPUs (Intel Xeon).", "RPBE single point (122 atoms): 190 s on 8 vCPUs (Intel Xeon)."]}